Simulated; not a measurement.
{"formula": "Y2Pt3ZnSi4", "space_group": "P-4m2", "property": "orbital make-up of the electronic states", "method": {"name": "r²SCAN, with Löwdin's projections of the states", "program": "our DFT code", "known_error": "In our tests on 61 crystals, our DFT code and VASP agreed within 0.05 eV on a centre and 1 point on a share nine times in ten, but another choice of orbitals often changes a share by 10 to 60% of itself, and typically moves a centre by 0.1 eV, or by 0.3 for an early metal's d and 0.7 for a metal's p."}, "notes": ["Our DFT code projects the states on free atoms' orbitals, made orthogonal by Löwdin's method, and our own script averages over energy, so counts and shares are approximate.", "A shell's centre is the mean energy of the middle 80% of its filled states, over all its element's atoms, and its marks are the means around their 10% and 90% points. Its count includes its share of the bonds, so a formally empty shell has one too.", "In our tests against measurement (in arXiv:1505.05245 and arXiv:2007.11150), r²SCAN put the d states of Zn and Cd 1.6 to 3.2 eV too high.", "Energies are from the Fermi level, and states are counted down to −12 eV, or −17 for Y 4d, Zn 3d and Si 3p. A shell may have gaps between its marks, so its centre is a mean and needn't be a level. Weight in a distant band can pull a mark far out, and the centre too.", "Densities of states are of both spins, and are converged to about 5%, except beside narrow peaks and in dips. Those at the Fermi level are averaged over about 0.1 eV, so beside a steep edge they take in its tail.", "The rest of the states lies in shells that aren't named, such as most elements' outer s, or in no orbital, as between the atoms. Most metals' empty p shells aren't projected on, so their neighbours' counts and shares take in part of that weight.", "The d shell of Y is wide enough to take in part of the neighbours' states, so its weight in the filled states and at the Fermi level can be too high.", "These states are calculated without spin–orbit coupling, which would split Pt 5d."], "structure": {"cell": {"a": 4.11, "c": 10.126}, "sites": [["Y", "2g", 0, 0.5, 0.2504], ["Pt", "1a", 0, 0, 0], ["Pt", "2g", 0, 0.5, 0.6246], ["Zn", "1b", 0.5, 0.5, 0], ["Si", "1c", 0.5, 0.5, 0.5], ["Si", "1d", 0, 0, 0.5], ["Si", "2g", 0, 0.5, 0.8602]], "relaxed_in": "r²SCAN", "starting_structure": "a calculated one from the Alexandria database"}, "values": {"filled_shells": {"Y 4d": {"electrons_per_atom": 2.2, "centre_eV": -2.9, "lower_mark_eV": -8.2, "upper_mark_eV": -0.5}, "Pt 5d": {"electrons_per_atom": 9.0, "centre_eV": -4.67, "lower_mark_eV": -6.8, "upper_mark_eV": -2.3}, "Zn 3d": {"electrons_per_atom": 9.9, "centre_eV": -7.87, "lower_mark_eV": -8.2, "upper_mark_eV": -7.3}, "Si 3p": {"electrons_per_atom": 3.0, "centre_eV": -4.14, "lower_mark_eV": -7.8, "upper_mark_eV": -0.9}}, "states_at_the_fermi_level_per_eV_per_atom": 0.27, "mean_states_per_eV_per_atom_in_ranges_from_the_fermi_level": {"−1.5 to 0 eV": 0.42, "−0.3 to 0 eV": 0.31, "0 to 0.3 eV": 0.27, "0 to 1.5 eV": 0.26}, "shares_at_the_fermi_level_percent": {"Si 3p": 33, "Y 4d": 31, "Pt 5d": 17, "the rest": 18}, "states_at_the_fermi_level_per_eV_per_atom_of_its_element": {"Y 4d": 0.42, "Pt 5d": 0.15, "Zn 3d": 0.013, "Si 3p": 0.23}}, "ground_state": {"method": "r²SCAN", "program": "our DFT code", "energy_above_hull_meV_per_atom": 0, "magnetic_order": "none"}, "notes_on_the_results": {"notes": ["Within 1.5 eV of the Fermi level the density of states, per eV and atom and averaged over about 0.1 eV, is highest (0.58) at the lower end of that range. Within 1.5 eV of the Fermi level it is lowest (0.21) at +1.05 eV."]}, "run_times": {"this_property": ["Our DFT code, r²SCAN single point with density of states (10 atoms, 324 k-points, 1,792-point k-mesh for the density of states): 20 s on 16 vCPUs (AMD EPYC)."]}}